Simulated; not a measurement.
{"series": "Guests on sites of Au at the intrinsic stacking fault on (1 1 1) in fcc Au", "what_changes": "the guest", "about": "These values are gathered from the members' own records, and the series may have further members that aren't given here. A pair of members is compared in the methods that have both. The methods disagree on it if two put it in opposite orders, each by more than any stated margin, and it's otherwise too close to tell if one is within that margin. Signs are counted likewise. A percentage is null where the mean size is within the margin. Agreement between methods doesn't show that they're right.", "quantities": [{"quantity": "the segregation energy on the site nearest the fault's middle, in eV", "methods_and_checks": ["Each energy is against a site far from the fault, and is negative where the fault binds the guest. r²SCAN relaxed a member in the DFT code, with plane waves and PAW, and any other functional is a single point on that structure, scaled to its own volume but for HSE06 and TASK. No segregation energy has been checked directly. The changes that they imply in an intrinsic fault's energy missed their check against four measured alloys of Cu and Ag, with 5 to 10% of solute: all fell, as measured, but the median error was 75% (8 mJ/m²), and the three of Cu fell too far."], "members": [{"member": "Ti on a site of Au", "r2SCAN": 0.083, "PBEsol": 0.075, "RPBE": 0.069}, {"member": "V on a site of Au", "note": "In r²SCAN the DFT code warned of lowered_symmetry.", "r2SCAN": 0.076, "PBEsol": 0.078, "RPBE": 0.056}, {"member": "Cr on a site of Au", "r2SCAN": 0.038, "PBEsol": 0.046, "RPBE": 0.032}, {"member": "Mn on a site of Au", "r2SCAN": 0.013, "PBEsol": 0.023, "RPBE": 0.016}, {"member": "Fe on a site of Au", "note": "In r²SCAN the DFT code warned of lowered_symmetry. In RPBE the DFT code warned of lowered_symmetry.", "r2SCAN": 0.046, "PBEsol": 0.074, "RPBE": 0.051}, {"member": "Co on a site of Au", "r2SCAN": 0.069, "PBEsol": 0.086, "RPBE": 0.058}, {"member": "Ni on a site of Au", "note": "In PBEsol the largest moments at the main sites are 0, 0, 0 and 0 μB, unlike r²SCAN's, so its energies are of another magnetic state. In RPBE the largest moments at the main sites are 0, 0, 0 and 0 μB, unlike r²SCAN's, so its energies are of another magnetic state.", "r2SCAN": 0.073, "PBEsol": 0.078, "RPBE": 0.063}, {"member": "Se on a site of Au", "note": "The lowest form found isn't the same at every site, so a lower one may have been missed at some.", "r2SCAN": -0.104, "PBEsol": -0.092, "RPBE": -0.085}, {"member": "Nb on a site of Au", "r2SCAN": 0.094, "PBEsol": 0.085, "RPBE": 0.079}, {"member": "Mo on a site of Au", "note": "In PBEsol the largest moments at the main sites are 1.09, 1.27, 1.22 and 1.1 μB, unlike r²SCAN's, so its energies are of another magnetic state.", "r2SCAN": 0.077, "PBEsol": 0.116, "RPBE": 0.077}, {"member": "Ru on a site of Au", "note": "In PBEsol the largest moments at the main sites are 0, 0, 0 and 0 μB, unlike r²SCAN's, so its energies are of another magnetic state.", "r2SCAN": 0.13, "PBEsol": 0.138, "RPBE": 0.095}, {"member": "Rh on a site of Au", "r2SCAN": 0.1, "PBEsol": 0.11, "RPBE": 0.082}, {"member": "Ta on a site of Au", "r2SCAN": 0.085, "PBEsol": 0.068, "RPBE": 0.07}, {"member": "W on a site of Au", "note": "In PBEsol the largest moments at the main sites are 0, 0, 0 and 0 μB, unlike r²SCAN's, so its energies are of another magnetic state.", "r2SCAN": 0.107, "PBEsol": 0.105, "RPBE": 0.094}, {"member": "Re on a site of Au", "note": "In PBEsol the largest moments at the main sites are 0, 0, 0.19 and 0 μB, unlike r²SCAN's, so its energies are of another magnetic state.", "r2SCAN": 0.111, "PBEsol": 0.132, "RPBE": 0.098}, {"member": "Os on a site of Au", "note": "In PBEsol the largest moments at the main sites are 0, 0, 0 and 0 μB, unlike r²SCAN's, so its energies are of another magnetic state. In RPBE the largest moments at the main sites are 0, 0, 0.21 and 0 μB, unlike r²SCAN's, so its energies are of another magnetic state.", "r2SCAN": 0.117, "PBEsol": 0.132, "RPBE": 0.102}], "agreement": {"margin": 0.01, "all methods": {"on_each_member's_sign": {"agree": 16, "disagree": 0}, "on_each_pair's_order": {"agree": 83, "disagree": 4, "too_close_to_tell": 33}}, "PBEsol against r2SCAN": {"on_each_member's_sign": {"agree": 16, "disagree": 0}, "on_each_pair's_order": {"agree": 85, "disagree": 4, "too_close_to_tell": 31}, "mean_difference": 0.00869, "mean_absolute_difference_as_percent_of_the_mean_size": 15.9, "mean_absolute_difference_in_changes_between_members_as_percent_of_their_mean_size": 29.6}, "RPBE against r2SCAN": {"on_each_member's_sign": {"agree": 16, "disagree": 0}, "on_each_pair's_order": {"agree": 92, "disagree": 0, "too_close_to_tell": 28}, "mean_difference": -0.00988, "mean_absolute_difference_as_percent_of_the_mean_size": 16.0, "mean_absolute_difference_in_changes_between_members_as_percent_of_their_mean_size": 24.3}}}, {"quantity": "the segregation energy on the next site, 3.6 Å from the fault's middle, in eV", "methods_and_checks": ["Each energy is against a site far from the fault, and is negative where the fault binds the guest. r²SCAN relaxed a member in the DFT code, with plane waves and PAW, and any other functional is a single point on that structure, scaled to its own volume but for HSE06 and TASK. No segregation energy has been checked directly. The changes that they imply in an intrinsic fault's energy missed their check against four measured alloys of Cu and Ag, with 5 to 10% of solute: all fell, as measured, but the median error was 75% (8 mJ/m²), and the three of Cu fell too far."], "members": [{"member": "Ti on a site of Au", "r2SCAN": 0.019, "PBEsol": 0.017, "RPBE": 0.018}, {"member": "V on a site of Au", "note": "In r²SCAN the DFT code warned of lowered_symmetry.", "r2SCAN": 0.01, "PBEsol": 0.026, "RPBE": 0.019}, {"member": "Cr on a site of Au", "r2SCAN": 0.007, "PBEsol": 0.011, "RPBE": 0.006}, {"member": "Mn on a site of Au", "r2SCAN": -0.002, "PBEsol": 0.0, "RPBE": 0.0}, {"member": "Fe on a site of Au", "note": "In r²SCAN the DFT code warned of lowered_symmetry. In RPBE the DFT code warned of lowered_symmetry.", "r2SCAN": 0.013, "PBEsol": 0.02, "RPBE": 0.016}, {"member": "Co on a site of Au", "r2SCAN": 0.012, "PBEsol": 0.036, "RPBE": 0.015}, {"member": "Ni on a site of Au", "note": "In PBEsol the largest moments at the main sites are 0, 0, 0 and 0 μB, unlike r²SCAN's, so its energies are of another magnetic state. In RPBE the largest moments at the main sites are 0, 0, 0 and 0 μB, unlike r²SCAN's, so its energies are of another magnetic state.", "r2SCAN": 0.029, "PBEsol": 0.033, "RPBE": 0.024}, {"member": "Se on a site of Au", "note": "The lowest form found isn't the same at every site, so a lower one may have been missed at some.", "r2SCAN": -0.058, "PBEsol": -0.046, "RPBE": -0.048}, {"member": "Nb on a site of Au", "r2SCAN": 0.033, "PBEsol": 0.028, "RPBE": 0.028}, {"member": "Mo on a site of Au", "note": "In PBEsol the largest moments at the main sites are 1.09, 1.27, 1.22 and 1.1 μB, unlike r²SCAN's, so its energies are of another magnetic state.", "r2SCAN": 0.022, "PBEsol": 0.045, "RPBE": 0.025}, {"member": "Ru on a site of Au", "note": "In PBEsol the largest moments at the main sites are 0, 0, 0 and 0 μB, unlike r²SCAN's, so its energies are of another magnetic state.", "r2SCAN": 0.036, "PBEsol": 0.068, "RPBE": 0.043}, {"member": "Rh on a site of Au", "r2SCAN": 0.044, "PBEsol": 0.052, "RPBE": 0.036}, {"member": "Ta on a site of Au", "r2SCAN": 0.026, "PBEsol": 0.017, "RPBE": 0.022}, {"member": "W on a site of Au", "note": "In PBEsol the largest moments at the main sites are 0, 0, 0 and 0 μB, unlike r²SCAN's, so its energies are of another magnetic state.", "r2SCAN": 0.039, "PBEsol": 0.042, "RPBE": 0.039}, {"member": "Re on a site of Au", "note": "In PBEsol the largest moments at the main sites are 0, 0, 0.19 and 0 μB, unlike r²SCAN's, so its energies are of another magnetic state.", "r2SCAN": 0.032, "PBEsol": 0.061, "RPBE": 0.034}, {"member": "Os on a site of Au", "note": "In PBEsol the largest moments at the main sites are 0, 0, 0 and 0 μB, unlike r²SCAN's, so its energies are of another magnetic state. In RPBE the largest moments at the main sites are 0, 0, 0.21 and 0 μB, unlike r²SCAN's, so its energies are of another magnetic state.", "r2SCAN": 0.052, "PBEsol": 0.064, "RPBE": 0.055}], "agreement": {"margin": 0.01, "all methods": {"on_each_member's_sign": {"agree": 13, "disagree": 0, "too_close_to_tell": 3}, "on_each_pair's_order": {"agree": 64, "disagree": 2, "too_close_to_tell": 54}}, "PBEsol against r2SCAN": {"on_each_member's_sign": {"agree": 13, "disagree": 0, "too_close_to_tell": 3}, "on_each_pair's_order": {"agree": 68, "disagree": 2, "too_close_to_tell": 50}, "mean_difference": 0.01, "mean_absolute_difference_as_percent_of_the_mean_size": 44.2, "mean_absolute_difference_in_changes_between_members_as_percent_of_their_mean_size": 54.3}, "RPBE against r2SCAN": {"on_each_member's_sign": {"agree": 13, "disagree": 0, "too_close_to_tell": 3}, "on_each_pair's_order": {"agree": 73, "disagree": 0, "too_close_to_tell": 47}, "mean_difference": 0.00113, "mean_absolute_difference_as_percent_of_the_mean_size": 15.2, "mean_absolute_difference_in_changes_between_members_as_percent_of_their_mean_size": 22.6}}}]}